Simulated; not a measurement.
{"formula": "BaSi2O5", "space_group": "C2/c", "property": "point defect", "of": {"defect": "Cl on O's site", "site": ["O", "8f", 0.2297, 0.0072, 0.9061]}, "method": {"name": "r²SCAN supercell at one k-point, searched from several starting structures in PBEsol, relaxed in VASP, given its energies by single points in our DFT code, corrected for its size, and set against HSE06's band edges", "program": "VASP 6.6.1 for the supercells' structures, with our DFT code for their energies, our DFT code for the band edges and the permittivity, and pydefect 0.10.1 for the correction", "known_error": "Twenty donors' levels were 0.15 eV from measured ones on average, but the seven deeper than 0.1 eV were 0.4 off and the worst 1.4; formation energies were 0.5 eV off for Schottky and Frenkel pairs, nearly all in halides, and a like calculation of neutral oxygen vacancies was 0.8 eV off. All those tests but the oxygen vacancies' had VASP's energies for the supercells, and not our DFT code's. The cells weren't relaxed again in our DFT code, which would usually change the energies only slightly. A capture's relaxation and emission peak are more sensitive to that."}, "notes": ["The remaining notes are on the crystal's structure and ground state.", "The gap in r²SCAN is typically 20 to 30% too narrow, by our tests."], "caution": "Some of these results are doubtful; see the notes after them.", "values": {"host_band_gap_eV": 6.57, "stable_charges": [1, -1], "transition_levels": [{"charges": "+1/-1", "above_valence_band_eV": 4.82, "below_conduction_band_eV": 1.75}], "formation_energy_with_fermi_level_at_valence_band_top_eV": {"+1": -2.36, "0": 2.8, "-1": 7.29}, "formation_energy_with_fermi_level_in_mid_gap_eV": 0.93, "growth_for_these_energies": {"favours_the_defect": "most", "chemical_potentials_from_elements_at_0_K_eV": {"Cl": -3.08, "O": -4.53}, "in_equilibrium_with": ["elemental Si", "solid SiO₂ from the Materials Project", "solid BaCl₂ from the Materials Project"]}, "capture_of_a_carrier": {"charge_before": -1, "captures": "hole", "zero_phonon_line_eV": 4.49, "relaxation_energy_eV": 2.08, "mean_phonon_energy_meV": 60, "huang_rhys_factor": null, "classical_barrier_to_nonradiative_capture_eV": 0.7, "emission_peak_if_radiative_eV": 2.41, "emission_width_at_300_K_eV": 0.92}}, "structure": {"cell": {"a": 23.231, "b": 4.657, "c": 13.655, "beta": 97.53}, "sites": [["Ba", "4a", 0, 0, 0], ["Ba", "8f", 0.1638, 0.4523, 0.4362], ["Si", "8f", 0.0664, 0.1069, 0.7711], ["Si", "8f", 0.1022, 0.4116, 0.1504], ["Si", "8f", 0.237, 0.3758, 0.1795], ["O", "4e", 0, 0.77, 0.25], ["O", "8f", 0.0705, 0.4665, 0.5498], ["O", "8f", 0.0693, 0.1217, 0.1807], ["O", "8f", 0.0864, 0.0064, 0.3789], ["O", "8f", 0.1077, 0.3792, 0.7476], ["O", "8f", 0.1687, 0.322, 0.1355], ["O", "8f", 0.2297, 0.0072, 0.9061], ["O", "8f", 0.2369, 0.4354, 0.7806]], "relaxed_in": "r²SCAN", "starting_structure": "a measured one from the Crystallography Open Database"}, "ground_state": {"method": "r²SCAN", "program": "our DFT code", "energy_above_hull_meV_per_atom": 0, "magnetic_order": "none"}, "notes_on_the_results": {"notes": ["Charges from +1 to −1 were calculated, in a supercell of 96 atoms whose images lie 9.3 Å apart. There, at one mean-value k-point, away from Γ, VASP relaxed 13 defect structures with PBEsol, and then, with r²SCAN, the best at each charge that the defect held. A relaxation stops, often at its first step in the second functional, once it is predicted to gain under 4 meV more in the first or 8 meV in the second, and that gain is counted. One that runs out of steps may have up to 50 meV left. The size correction (after Kumagai and Oba) uses a static permittivity of 6.7 to 9.2 by axis. Of three sites it is on the one that is lowest at a charge of +1, by 1.57 and 1.95 eV in PBEsol. Its other charges were started only there, and on another site its levels may differ. Of the eight sites that O has, only three were calculated.", "Aligned by the mean electrostatic potential, HSE06's valence-band top lies 0.81 eV below r²SCAN's, and its conduction-band bottom 0.31 eV above r²SCAN's, whose gap is 5.45 eV with the supercell's settings. Unless it is said below, a deep level stays put while those edges move, so its depth changes by that edge's shift.", "The formation energies and levels are from single points in our DFT code with r²SCAN, at the same k-point, on the structures that VASP relaxed: the perfect cell's and the defect's at charges of +1, 0 and −1. The elements' energies are our DFT code's too, as the chemical potentials are. The structures, the spins, the orbitals that decide which states count and the relaxation that follows a capture are VASP's. So are r²SCAN's own gap and band edges above, and the energy by which the perfect crystal traps a carrier, which therefore compares only roughly with the energies here.", "The level (+1/−1) takes more than one electron at once (negative U), and there the charge 0 lies 0.33 eV higher.", "At a charge of +1, it has 1 Si at 2.08 Å and 1 Ba at 2.99 Å, where O had 1 Si at 1.58 Å and 1 Ba at 2.69 Å. At a charge of −1, it has 6 O at 2.74 to 3.29 Å, 3 Ba at 2.82 to 3.15 Å and 1 Si at 2.96 Å, where O had 1 Si at 1.58 Å, 3 Ba at 2.69 to 3.07 Å and 2 O at 3.30 to 3.46 Å (of which 1 Si is now 3.55 Å away), and lies 2.1 Å off the site.", "At a charge of −1 the defect can capture a hole from the valence-band top, which frees 4.49 eV. The atoms then move, by 9.2 amu^½ Å in mass-weighted distance, and give 2.08 eV to phonons, so the emission peaks at 2.41 eV. Of that relaxation, 0.44 eV is the correction for the cell's size, mostly for the ions' polarisation beyond it. The motion and its forces are only those within the cell. By the forces that set off that motion, the phonons' mean energy is 60 meV, and so the Huang–Rhys factor is 35. That makes the band 0.83 eV wide at half its height in the cold, and 0.92 eV at 300 K. The two states' parabolas cross 0.70 eV up, which is the classical barrier to capture without light. Any error in HSE06's gap passes into these energies. This capture is at the level (0/−1), 4.49 eV above the valence-band top and 2.08 eV below the conduction-band bottom. That isn't among the levels above, since the state at a charge of 0 misses being stable by 0.33 eV where it comes nearest. In that state, with one unpaired electron and 71% of the atoms' spin on one Si and one Cl, it has 1 Si at 2.59 Å, 3 Ba at 2.96 to 3.01 Å and 3 O at 3.00 to 3.08 Å, where O had 1 Si at 1.58 Å, 1 O at 2.62 Å and 3 Ba at 2.69 to 3.07 Å, and lies 1.0 Å off the site. Stiff modes rule the phonons' mean energy, and far softer ones the atoms' motion, so that Huang–Rhys factor can't be trusted. The hole is taken from its band's edge, though by this method it first traps itself in this crystal, by 1.19 eV, which would lower the zero-phonon line by as much. In our tests in GaN, this method's emission peaks were 0.15 to 0.9 eV too low.", "Cl₂ and O₂ are taken as no richer than at 1000 K and 1 bar, and all else is at 0 K. With the Fermi level less than 2.36 eV above the valence-band top its energy is below zero, so it would form until it had pushed the Fermi level back. The supercell's shape and volume were held, and the strain around this Cl reaches its images, so the formation energies may be too high or too low.", "At a charge of −1 it has moved so far that it is really an interstitial beside a vacancy. Only the nearest neighbours are listed, so longer bonds may be left out. HSE06 often makes so wide a gap too narrow, by a few tenths of an eV or, in the widest, by over 2 eV, so levels may lie further from one edge or both than is given, and one just inside the true gap may be missed. The edges' error also passes into the formation energies of charged states, and of those with a shallow or localised carrier.", "Another form of this crystal is 5 meV per atom lower, so this one may be unstable to a distortion that this supercell can't hold."]}, "run_times": {"this_property": ["Our DFT code, r²SCAN single point (48 atoms, 15 k-points): 13 s on 16 vCPUs (AMD EPYC).", "Our DFT code, r²SCAN single point, 4 runs (96 atoms, 1 k-point): from 29 s to 75 s (spin-polarised) on 4 vCPUs (Intel Xeon), summing to 3.3 min.", "Our DFT code, HSE06 single point (48 atoms, 10 k-points): 2.6 min on 32 vCPUs (AMD EPYC).", "Our DFT code, r²SCAN single point with band energies (48 atoms, 48 k-points, bands at 4 k-points): 21 s on 16 vCPUs (AMD EPYC).", "Our DFT code, r²SCAN DFPT Γ-point phonons, permittivity and Born charges with their ground state (48 atoms, 15 k-points, further k-points of its own for the field's response): 2.3 min on 16 vCPUs (AMD EPYC).", "pydefect, finite-size charge corrections, 13 runs: 2 to 4 s each on 4 vCPUs, summing to 32 s.", "Its runs, timed or not, include those on the perfect crystal, and any on an element, but not those behind its hull of competing phases."]}}